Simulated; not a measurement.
{"fragment": "CH3CH2CHC", "formula": "C4H6", "face": "NbSi₂(10-12)", "about": "Part of a network of reactions for the thermal atomic layer deposition of NbSi2 on itself. The slab was cut from the crystal at rev-vdW-DF2's lattice (a = 4.810, c = 6.607 Å), and is 7.6 Å thick, with its lowest 52% of atoms held and Si outermost. In rev-vdW-DF2 it had the lowest surface energy, by only 1 to 3%, of 24 endings of 6 low-index faces that aren't polar, each in its smallest cell, at chemical potentials midway between those of the film's equilibria with its two neighbouring solids. In rev-vdW-DF2's tests of this slab with Cl, CO and an adatom, a finer k-mesh than the energies' moved an energy of adsorption by up to 0.006 eV (0.5%), a wider cell (where the site was the same) by 0.01 eV (1.0%), and more held layers by 0.03 eV (2.5%), where the percentages are of those energies' mean size.", "method": "Plane-wave PAW DFT. rev-vdW-DF2 made the structures and vibrations, from starts that learned potentials proposed, and r²SCAN+rVV10, optB88-vdW and RPBE are single points on those structures. optB88-vdW is close kin to rev-vdW-DF2, so their agreement shows little, and RPBE has no dispersion, so it binds large fragments too weakly. A star marks what is adsorbed. Each fragment is alone in its cell on a clean face, where a film that grows is crowded and rough. Energies are electronic, with no zero-point energy unless they say so. The slab is Nb27Si60, with its lowest 45 atoms held, in a cell of 1.53 nm² by 25 Å, with a dipole correction. Its k-mesh is 2×2 shifted for structures and 3×3 shifted for energies, which are extrapolated from a Gaussian smearing of 0.2 eV. Each energy had a search for lower electronic states. rev-vdW-DF2's also tested for a magnet, and the other methods have spin only where it found one. Free molecules and solids were relaxed in rev-vdW-DF2 too, in cells and meshes of their own, and each method has one cutoff for them and the slab. Atoms count as bonded within 1.22 times the sum of their covalent radii plus 0.1 Å, and hollows of different stacking aren't told apart. Wavenumbers are with the slab held still, so by the reduced mass the stretch of a bond to one of its atoms is too low, by up to about half where that atom is much the lighter.", "search": "The learned potential PET-MAD relaxed 112 starts, which were made by docking it at random sites. It then tried 64 changes to the lowest. Another learned potential relaxed 144 more starts. DFT relaxed 5 of the proposed structures.", "known_errors": ["Against 9 binding energies of H, O and small molecules on Ru, Rh and Ir, derived from measurements, the mean absolute error was 0.33 eV (29% of the mean size) in rev-vdW-DF2, 0.49 (43%) in r²SCAN+rVV10, 0.33 (29%) in optB88-vdW and 0.29 (25%) in RPBE. In rev-vdW-DF2, all of them were too strong. RPBE's error is mostly that of NH₃ and two alkanes, which it binds too weakly or not at all. In rev-vdW-DF2, 7 differences between them of over 0.2 eV (0.61 on average) were 25% off, and 100% had the right sign. So rev-vdW-DF2 missed our pass mark (0.2 eV and 25%, with differences under 50% off and 85% right in sign). Trends between faces are barely tested. No measured case had a halogen, a precursor or a large ligand, or was on Mo or a compound.", "A random 75 early fragments were searched again, about three times as hard and from another seed. In rev-vdW-DF2 that found a state over 0.1 eV lower (3% of a mean formation energy) in 6 of them, by at most 0.8 eV. The larger ones among them had had about 50 to 65 starts on PET-MAD, where later ones have 112."], "formation_energy_eV": {"reaction": "4 CH4(g) → CH3CH2CHC* + 5 H2(g)", "rev-vdW-DF2": 2.81, "r²SCAN+rVV10": 3.26, "optB88-vdW": 2.8, "RPBE": 4.15, "range": "1.35 eV, 41% of their mean size (0.46 eV without RPBE)", "signs": "agree"}, "in_rev-vdW-DF2": {"bonded": "C to 2 Nb and 1 Si; C to 1 Nb", "bonds_to_the_slab_Å": {"C1–Si(s)": [1.81], "C1–Nb(s)": [2.23, 2.27], "C2–Nb(s)": [2.56]}, "own_bonds_Å": {"C1–C2": 1.4, "C2–C4": 1.51, "C4–C7": 1.52}, "bader_charge_e": -1.39, "bader_charges_e": {"C1": -1.34, "C2": -0.13, "C4": 0.05, "C7": 0.02}, "work_function_eV": {"clean": 4.98, "with_it": 4.65}, "d_band_centre_of_the_bonded_atoms_when_clean_eV": 0.6, "largest_move_of_a_slab_atom_Å": 0.27, "wavenumbers_cm-1": "58 82 139 203 217 248 351 449 513 581 747 825 888 1011 1042 1085 1217 1234 1290 1361 1381 1406 1439 1441 2878 2901 2924 2945 2984 3012", "poses_and_their_eV_above_it_on_the_structures_mesh": [["C to 2 Nb and 1 Si; C to 1 Nb", 0.0], ["C to 2 Nb and 1 Si; C to 1 Nb", 0.02], ["C to 1 Nb and 2 Si", 0.17], ["C to 1 Nb and 2 Si; C to 1 Si", 0.18]], "structure_Å": "C1 0.00 0.00 0.17; C2 0.90 0.56 1.09; H3 0.86 1.65 1.19; C4 1.41 -0.14 2.33; H5 1.66 -1.19 2.09; H6 0.56 -0.18 3.03; C7 2.58 0.56 3.00; H8 2.34 1.61 3.22; H9 3.48 0.55 2.36; H10 2.84 0.07 3.95; Nb(s) -1.18 0.84 -1.53; Nb(s) 1.83 -0.29 -1.14; Si(s) -0.62 -1.66 -0.24"}, "run_times": ["a search for a fragment's poses with the learned potential PET-MAD (97 atoms): 679 s on 16 vCPUs (AMD EPYC).", "relaxations with a learned potential, and not DFT (97 atoms): 27 s on one shared H100.", "rev-vdW-DF2 relaxation of a slab, 6 runs (87 to 97 atoms): 33 to 241 s each on 16 vCPUs (AMD EPYC, Intel Xeon).", "rev-vdW-DF2 single point on a slab, with a search for lower electronic states, 3 runs (87 to 97 atoms): 16 to 244 s each on 16 vCPUs (AMD EPYC).", "r²SCAN+rVV10 single point on a slab, with a search for lower electronic states, 2 runs (87 to 97 atoms): 89 to 129 s each on 16 vCPUs (AMD EPYC).", "optB88-vdW single point on a slab, with a search for lower electronic states, 2 runs (87 to 97 atoms): 48 to 49 s each on 16 vCPUs (AMD EPYC).", "RPBE single point on a slab, with a search for lower electronic states, 2 runs (87 to 97 atoms): 24 to 37 s each on 16 vCPUs (AMD EPYC).", "rev-vdW-DF2 force constants of an adsorbate by finite differences in the DFT code, 2 runs (97 atoms): 549 to 667 s each on 16 vCPUs (AMD EPYC)."]}